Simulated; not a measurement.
{"formula": "V2AlC", "space_group": "P6_3/mmc", "property": "dilute substitutional solute", "of": {"solute": "La"}, "method": {"name": "r²SCAN supercell, relaxed in a fixed cell and corrected for its strain", "program": "dft", "known_error": "In pure non-magnetic metals, plain r²SCAN missed 22 measured heats of solution by 0.13 eV on average and up to 0.5, 32 changes of volume by 0.6 Å³ and up to 3.8, with transition metals' the worst, and 18 bindings with a vacancy by 0.07 eV and up to 0.2, and all three heats at saturation were 0.3 to 0.7 eV too high; no compound was checked."}, "notes": ["One atom of La took the place of one of Al or V or C in a supercell of 96 atoms that repeats every 10.0 Å, and the atoms were relaxed in the fixed cell. Each of three unlike sites was calculated.", "No site between the atoms was calculated. Each relaxation kept its starting symmetry, so a lower form with less would have been missed. Zero-point motion and the entropy of vibrations are left out."], "caution": "Some of these results are doubtful; see the notes after them.", "values": {"replaces": "Al", "heat_of_solution_from_its_element_eV": 2.97, "chemical_potential_of_the_replaced_atom_for_that_heat_from_its_element_eV": -0.67, "heat_of_solution_at_saturation_eV": 3.25, "change_of_volume_Å3_per_solute_atom": 13.0}, "structure": {"cell": {"a": 2.885, "c": 13.116}, "sites": [["V", "4f", "1/3", "2/3", 0.5856], ["Al", "2c", "1/3", "2/3", 0.25], ["C", "2a", 0, 0, 0]], "relaxed_in": "r²SCAN", "starting_structure": "a calculated one from the Materials Project"}, "ground_state": {"method": "r²SCAN", "program": "dft", "energy_above_hull_meV_per_atom": 0, "magnetic_order": "none"}, "notes_on_the_results": {"notes": ["Its heat of solution on Al is 2.97 eV, counted from double hcp La (space group P6_3/mmc). That is for the growth of the host that favours the solute most, with a chemical potential, counted from the element at 0 K, of −0.67 eV for Al, in equilibrium with solid V₂C from the Materials Project. It would be 4.06 eV on V and 8.38 eV on C, in the growth that favours each. So those differences aren't site preferences. In a growth in which the host is poorest in Al, the La prefers the site of Al to that of V by 1.80 eV. In a growth in which the host is poorest in V, the La prefers the site of Al to that of V by 0.58 eV. In a growth in which the host is poorest in C, the La prefers the site of Al to that of V by 1.40 eV. At saturation the heat on Al is 3.25 eV, with chemical potentials, counted from the elements at 0 K, of −0.28 eV for La and −0.67 eV for Al, in equilibrium with solid LaAl₂ from the Materials Project and solid V₂C from the Materials Project. The higher that is, the less dissolves.", "Relaxing moves the nearest atoms: 6 V by 0.08 Å outwards on average; 6 Al by 0.12 Å outwards on average. By the cell's stress and the host's bulk modulus, each atom of La would swell the crystal by 13.0 Å³, or 110% of a mean atom's volume. For the fixed cell's strain, 0.07 eV has been taken off its energy there. For so large a misfit, larger cells changed the heats by up to 0.2 eV in our tests. No moment was put on the solute."]}, "run_times": {"this_property": ["Choice of a supercell: 2 s on 16 vCPUs (Intel Xeon).", "r²SCAN single point, 3 runs (8 atoms, 2,160 k-points): 7 to 13 s each on 4 vCPUs, summing to 32 s.", "r²SCAN single point, 6 runs (96 atoms): from 80 s (18 k-points, spin-polarised) to 8.3 min (180 k-points, spin-polarised) on 16 vCPUs (AMD EPYC), summing to 18 min.", "r²SCAN relaxation in a fixed cell, 7 runs (96 atoms, 18 k-points): from 48 s (5 steps) to 2.7 min (spin-polarised, 5 steps) on 16 vCPUs (AMD EPYC), summing to 10 min.", "Together these used 7.5 vCPU-hours.", "Its runs, timed or not, include those on the perfect crystal, but not any shared ones behind its elements' energies and its competing phases."]}}